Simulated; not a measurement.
{"material": "monolayer WS₂ on Mo(100)", "family": "contacts to monolayer semiconductors", "design": {"channel": "WS2", "contact": "Mo", "face": "(100)"}, "system": "monolayer WS₂ on Mo(100)", "channel": "WS₂", "contact": "Mo", "contact_structure": "bcc", "contact_face": "(100)", "method": "One unstrained sheet on a slab of the contact, relaxed in r²SCAN+rVV10 by our DFT code, with 0.1 eV of Gaussian smearing, from a structure that the learned potential PET-MAD had chosen and relaxed. The free sheet's HSE06 band edges, with spin–orbit shifts from r²SCAN in VASP, are placed by the electrostatic potential at the sheet's innermost atoms. The values are the cells' weighted mean.", "check_against_measurements": {"summary": "Against published spectra of 18 monolayers on clean conductors (such as those of Bruix et al.), hole barriers were 0.20 eV off (root mean square, and 0.64 at worst), and the change from one channel to another 0.13 eV off, while three monolayer transistors' electron barriers (Xing et al. and Liu et al.) were 0.16 to 0.63 eV under the calculated ones. The change from one contact to another is much less sure: in those spectra it was 0.23 eV off, no better than predicting no change (0.20), and in devices, mostly of thicker flakes that were calculated as one sheet, it was 0.34 eV off against 0.42, a gain that rests on one laboratory's series, with only 5 of 14 large calculated changes measured at half their size or more. One more measured contact gave no result, as its relaxation didn't settle. A later comparison, with one spectrum each of MoSSe, WSSe, PtTe₂, phosphorene, arsenene and PbI₂ (such as that of Sakano et al.), was worse: their hole barriers were 0.38 eV off (0.73 for phosphorene), and a change of channel 0.41 eV, against 0.73 for predicting none. Beyond those, only the dichalcogenides of Mo and W, PtSe₂, InSe and GaSe were compared. The other properties, the metallic compounds and most of the other contacts weren't.", "properties": {"electron barrier": {"bar": "missed, with an error of 0.23 eV in a change of contact in spectra, against 0.20 for predicting no change, though it met the bar in devices and, over all the spectra, for a change of channel", "least_change_taken_as_resolved": "0.45 eV"}, "hole barrier": {"bar": "missed, with an error of 0.23 eV in a change of contact in spectra, against 0.20 for predicting no change, though it met the bar in devices and, over all the spectra, for a change of channel", "least_change_taken_as_resolved": "0.45 eV"}}, "failed": {"a barrier's change between two contacts, against spectra": "an error in a change of 0.23 eV, against a bar of 0.40 and 0.20 for predicting no change, though it beat that against devices"}}, "limits": "This is an ideal, clean and static contact to an undoped sheet, unlike a metal that is evaporated straight onto one. The free sheet's edges are moved rigidly, which leaves out the contact's screening of the gap and the mixing of their states. Barriers read from transistors can be far lower. Only pure Fe, Co and Ni have spin, and no charge density wave is looked for, though a contact's free top layer can relax into one. The sheet can shift one thin slab's work function by up to about 0.3 eV.", "caution": "Some of these results are doubtful; see the notes after them.", "definitions": "The electron barrier is the sheet's conduction edge less the Fermi level, and the hole barrier the Fermi level less its valence edge. The spacing is between the two facing planes of atoms. The work of separation parts the two without letting either relax.", "free_sheet": {"structure": "2H", "lattice_A": [3.17, 3.17], "ionisation_energy_eV": 5.89, "electron_affinity_eV": 3.823}, "values": {"electron_barrier_eV": 0.7, "hole_barrier_eV": 1.366, "work_function_of_slab_underside_eV": 3.908, "vacuum_level_change_on_adding_sheet_eV": 0.565, "rigid_work_of_separation_J_per_m2": 1.874, "spacing_between_outer_planes_A": 2.147}, "cells": [{"contact_thickness": "6 planes", "contact_strains": [0.0082, -0.0021], "area_A2": 69.6, "weight": 0.5, "values": {"electron_barrier_eV": 0.688, "hole_barrier_eV": 1.379, "work_function_of_slab_underside_eV": 3.875, "vacuum_level_change_on_adding_sheet_eV": 0.609, "rigid_work_of_separation_J_per_m2": 1.738, "spacing_between_outer_planes_A": 2.268}, "largest_force_eV_per_A": 0.019, "structure_from_learned_potential": {"cell_A": [[3.17, 0.0, 0.0], [0.0, 21.959, 0.0], [0.0, 0.0, 27.108]], "symbols": ["W", "S", "S", "W", "S", "S", "W", "S", "S", "W", "S", "S", "W", "S", "S", "W", "S", "S", "W", "S", "S", "W", "S", "S", "Mo", "Mo", "Mo", "Mo", "Mo", "Mo", "Mo", "Mo", "Mo", "Mo", "Mo", "Mo", "Mo", "Mo", "Mo", "Mo", "Mo", "Mo", "Mo", "Mo", "Mo", "Mo", "Mo", "Mo", "Mo", "Mo", "Mo", "Mo", "Mo", "Mo", "Mo", "Mo", "Mo", "Mo", "Mo", "Mo", "Mo", "Mo", "Mo", "Mo", "Mo", "Mo"], "positions_A": [[2.265, 5.631, 18.495], [2.311, 7.436, 20.081], [2.344, 7.464, 16.923], [3.904, 8.354, 18.527], [3.865, 10.178, 20.103], [3.845, 10.189, 16.964], [2.274, 11.101, 18.551], [2.312, 12.944, 20.108], [2.32, 12.931, 16.973], [3.901, 13.864, 18.553], [3.872, 15.717, 20.098], [3.87, 15.693, 16.97], [2.282, 16.633, 18.538], [2.295, 18.492, 20.07], [2.292, 18.453, 16.94], [3.881, 19.4, 18.503], [3.879, 21.246, 20.046], [3.875, 21.235, 16.914], [2.292, 22.156, 18.481], [2.28, 23.98, 20.035], [2.294, 24.0, 16.88], [3.862, 24.896, 18.47], [3.852, 26.684, 20.054], [3.813, 26.738, 16.857], [-0.114, 18.755, 14.64], [0.111, 15.686, 14.62], [-0.12, 12.626, 14.638], [0.073, 9.503, 14.634], [-0.036, 6.313, 14.661], [-0.007, 3.095, 14.685], [0.061, -0.083, 14.628], [1.588, 17.256, 13.186], [1.572, 14.117, 13.186], [1.613, 10.981, 13.206], [1.532, 7.838, 13.216], [1.664, 4.702, 13.23], [1.539, 1.572, 13.217], [1.596, 20.389, 13.198], [0.0, 15.685, 11.528], [0.0, 12.548, 11.528], [0.0, 9.411, 11.528], [0.0, 6.274, 11.528], [0.0, 3.137, 11.528], [0.0, 21.959, 11.528], [0.0, 18.822, 11.528], [1.585, 14.117, 10.039], [1.585, 10.98, 10.039], [1.585, 7.843, 10.039], [1.585, 4.706, 10.039], [1.585, 1.568, 10.039], [1.585, 20.391, 10.039], [1.585, 17.254, 10.039], [0.0, 12.548, 8.345], [0.0, 9.411, 8.345], [0.0, 6.274, 8.345], [0.0, 3.137, 8.345], [0.0, 0.0, 8.345], [0.0, 18.822, 8.345], [0.0, 15.685, 8.345], [1.585, 10.98, 7.0], [1.585, 7.843, 7.0], [1.585, 4.706, 7.0], [1.585, 1.568, 7.0], [1.585, 20.391, 7.0], [1.585, 17.254, 7.0], [1.585, 14.117, 7.0]]}, "structure_after_dft": {"cell_A": [[3.17, 0.0, 0.0], [0.0, 21.959, 0.0], [0.0, 0.0, 27.108]], "symbols": ["W", "S", "S", "W", "S", "S", "W", "S", "S", "W", "S", "S", "W", "S", "S", "W", "S", "S", "W", "S", "S", "W", "S", "S", "Mo", "Mo", "Mo", "Mo", "Mo", "Mo", "Mo", "Mo", "Mo", "Mo", "Mo", "Mo", "Mo", "Mo", "Mo", "Mo", "Mo", "Mo", "Mo", "Mo", "Mo", "Mo", "Mo", "Mo", "Mo", "Mo", "Mo", "Mo", "Mo", "Mo", "Mo", "Mo", "Mo", "Mo", "Mo", "Mo", "Mo", "Mo", "Mo", "Mo", "Mo", "Mo"], "positions_A": [[2.27, 5.634, 18.44], [2.336, 7.432, 20.028], [2.361, 7.459, 16.843], [3.928, 8.34, 18.474], [3.874, 10.159, 20.056], [3.857, 10.179, 16.907], [2.285, 11.089, 18.511], [2.339, 12.922, 20.078], [2.358, 12.928, 16.94], [3.93, 13.859, 18.533], [3.885, 15.703, 20.083], [3.872, 15.698, 16.951], [2.296, 16.638, 18.531], [2.328, 18.49, 20.064], [2.343, 18.465, 16.927], [3.916, 19.411, 18.5], [3.884, 21.251, 20.041], [3.877, 21.241, 16.899], [2.295, 22.166, 18.474], [2.31, 23.994, 20.014], [2.319, 23.983, 16.841], [3.898, 24.89, 18.441], [3.86, 26.695, 20.001], [3.832, 26.723, 16.795], [-0.163, 18.758, 14.614], [0.15, 15.696, 14.606], [-0.166, 12.634, 14.612], [0.095, 9.517, 14.605], [-0.037, 6.322, 14.635], [-0.014, 3.073, 14.662], [0.097, -0.096, 14.603], [1.584, 17.251, 13.178], [1.565, 14.134, 13.178], [1.6, 11.006, 13.19], [1.546, 7.854, 13.201], [1.639, 4.696, 13.208], [1.562, 1.549, 13.193], [1.583, 20.373, 13.182], [0.0, 15.685, 11.543], [0.0, 12.548, 11.543], [0.0, 9.411, 11.543], [0.0, 6.274, 11.543], [0.0, 3.137, 11.543], [0.0, 21.959, 11.543], [0.0, 18.822, 11.543], [1.585, 14.117, 10.057], [1.585, 10.98, 10.057], [1.585, 7.843, 10.057], [1.585, 4.706, 10.057], [1.585, 1.568, 10.057], [1.585, 20.391, 10.057], [1.585, 17.254, 10.057], [0.0, 12.548, 8.397], [0.0, 9.411, 8.397], [0.0, 6.274, 8.397], [0.0, 3.137, 8.397], [0.0, 0.0, 8.397], [0.0, 18.822, 8.397], [0.0, 15.685, 8.397], [1.585, 10.98, 7.042], [1.585, 7.843, 7.042], [1.585, 4.706, 7.042], [1.585, 1.568, 7.042], [1.585, 20.391, 7.042], [1.585, 17.254, 7.042], [1.585, 14.117, 7.042]]}}, {"contact_thickness": "7 planes", "contact_strains": [0.0082, -0.0021], "area_A2": 69.6, "weight": 0.5, "values": {"electron_barrier_eV": 0.713, "hole_barrier_eV": 1.353, "work_function_of_slab_underside_eV": 3.941, "vacuum_level_change_on_adding_sheet_eV": 0.522, "rigid_work_of_separation_J_per_m2": 2.01, "spacing_between_outer_planes_A": 2.027}, "largest_force_eV_per_A": 0.039, "structure_from_learned_potential": {"cell_A": [[3.17, 0.0, 0.0], [0.0, 21.959, 0.0], [0.0, 0.0, 28.728]], "symbols": ["W", "S", "S", "W", "S", "S", "W", "S", "S", "W", "S", "S", "W", "S", "S", "W", "S", "S", "W", "S", "S", "W", "S", "S", "Mo", "Mo", "Mo", "Mo", "Mo", "Mo", "Mo", "Mo", "Mo", "Mo", "Mo", "Mo", "Mo", "Mo", "Mo", "Mo", "Mo", "Mo", "Mo", "Mo", "Mo", "Mo", "Mo", "Mo", "Mo", "Mo", "Mo", "Mo", "Mo", "Mo", "Mo", "Mo", "Mo", "Mo", "Mo", "Mo", "Mo", "Mo", "Mo", "Mo", "Mo", "Mo", "Mo", "Mo", "Mo", "Mo", "Mo", "Mo", "Mo"], "positions_A": [[3.197, 20.999, 20.192], [3.197, 22.85, 21.716], [3.196, 22.794, 18.566], [4.781, 23.734, 20.128], [4.785, 25.598, 21.644], [4.786, 25.492, 18.452], [3.2, 26.464, 20.07], [3.194, 28.335, 21.603], [3.194, 28.281, 18.5], [4.777, 29.248, 20.044], [4.776, 31.126, 21.523], [4.772, 30.973, 18.32], [3.19, 31.982, 19.936], [3.19, 33.844, 21.487], [3.188, 33.834, 18.389], [4.774, 34.767, 19.938], [4.774, 36.602, 21.45], [4.77, 36.586, 18.248], [3.189, 37.54, 19.904], [3.194, 39.251, 21.587], [3.192, 39.468, 18.393], [4.778, 40.229, 20.088], [4.782, 42.004, 21.728], [4.783, 42.1, 18.597], [0.001, 18.722, 16.163], [0.005, 15.525, 16.496], [0.003, 12.506, 16.098], [0.002, 9.373, 16.328], [0.0, 6.298, 16.13], [-0.039, 3.249, 16.274], [0.001, 0.054, 16.212], [1.59, 17.246, 14.794], [1.584, 14.146, 14.758], [1.588, 10.977, 14.744], [1.584, 7.862, 14.758], [1.581, 4.699, 14.744], [1.59, 1.572, 14.816], [1.583, 20.385, 14.756], [0.0, 15.685, 13.132], [0.0, 12.548, 13.132], [0.0, 9.411, 13.132], [0.0, 6.274, 13.132], [0.0, 3.137, 13.132], [0.0, 21.959, 13.132], [0.0, 18.822, 13.132], [1.585, 14.117, 11.576], [1.585, 10.98, 11.576], [1.585, 7.843, 11.576], [1.585, 4.706, 11.576], [1.585, 1.568, 11.576], [1.585, 20.391, 11.576], [1.585, 17.254, 11.576], [0.0, 12.548, 10.014], [0.0, 9.411, 10.014], [0.0, 6.274, 10.014], [0.0, 3.137, 10.014], [0.0, 0.0, 10.014], [0.0, 18.822, 10.014], [0.0, 15.685, 10.014], [1.585, 10.98, 8.357], [1.585, 7.843, 8.357], [1.585, 4.706, 8.357], [1.585, 1.568, 8.357], [1.585, 20.391, 8.357], [1.585, 17.254, 8.357], [1.585, 14.117, 8.357], [0.0, 9.411, 7.0], [0.0, 6.274, 7.0], [0.0, 3.137, 7.0], [0.0, 21.959, 7.0], [0.0, 18.822, 7.0], [0.0, 15.685, 7.0], [0.0, 12.548, 7.0]]}, "structure_after_dft": {"cell_A": [[3.17, 0.0, 0.0], [0.0, 21.959, 0.0], [0.0, 0.0, 28.728]], "symbols": ["W", "S", "S", "W", "S", "S", "W", "S", "S", "W", "S", "S", "W", "S", "S", "W", "S", "S", "W", "S", "S", "W", "S", "S", "Mo", "Mo", "Mo", "Mo", "Mo", "Mo", "Mo", "Mo", "Mo", "Mo", "Mo", "Mo", "Mo", "Mo", "Mo", "Mo", "Mo", "Mo", "Mo", "Mo", "Mo", "Mo", "Mo", "Mo", "Mo", "Mo", "Mo", "Mo", "Mo", "Mo", "Mo", "Mo", "Mo", "Mo", "Mo", "Mo", "Mo", "Mo", "Mo", "Mo", "Mo", "Mo", "Mo", "Mo", "Mo", "Mo", "Mo", "Mo", "Mo"], "positions_A": [[3.288, 20.476, 20.092], [3.278, 22.284, 21.679], [3.279, 22.326, 18.55], [4.863, 23.234, 20.129], [4.864, 25.094, 21.642], [4.877, 24.996, 18.45], [3.281, 25.969, 20.063], [3.262, 27.837, 21.608], [3.268, 27.793, 18.512], [4.843, 28.76, 20.038], [4.829, 30.66, 21.474], [4.82, 30.42, 18.23], [3.243, 31.441, 19.852], [3.246, 33.376, 21.262], [3.247, 33.186, 18.164], [4.83, 34.217, 19.674], [4.831, 36.069, 21.158], [4.81, 36.122, 17.861], [3.246, 37.016, 19.644], [3.26, 38.678, 21.384], [3.259, 39.048, 18.231], [4.849, 39.722, 19.93], [4.87, 41.454, 21.611], [4.88, 41.608, 18.428], [-0.029, 18.872, 16.252], [0.031, 15.461, 16.41], [-0.004, 12.632, 16.199], [0.035, 9.314, 16.433], [0.006, 6.238, 16.169], [-0.13, 3.155, 16.286], [0.008, 0.021, 16.185], [1.595, 17.278, 14.81], [1.585, 14.131, 14.694], [1.596, 10.987, 14.768], [1.59, 7.836, 14.774], [1.575, 4.707, 14.775], [1.577, 1.577, 14.791], [1.567, 20.405, 14.764], [0.0, 15.685, 13.188], [0.0, 12.548, 13.188], [0.0, 9.411, 13.188], [0.0, 6.274, 13.188], [0.0, 3.137, 13.188], [0.0, 21.959, 13.188], [0.0, 18.822, 13.188], [1.585, 14.117, 11.637], [1.585, 10.98, 11.637], [1.585, 7.843, 11.637], [1.585, 4.706, 11.637], [1.585, 1.568, 11.637], [1.585, 20.391, 11.637], [1.585, 17.254, 11.637], [0.0, 12.548, 10.067], [0.0, 9.411, 10.067], [0.0, 6.274, 10.067], [0.0, 3.137, 10.067], [0.0, 0.0, 10.067], [0.0, 18.822, 10.067], [0.0, 15.685, 10.067], [1.585, 10.98, 8.462], [1.585, 7.843, 8.462], [1.585, 4.706, 8.462], [1.585, 1.568, 8.462], [1.585, 20.391, 8.462], [1.585, 17.254, 8.462], [1.585, 14.117, 8.462], [0.0, 9.411, 7.09], [0.0, 6.274, 7.09], [0.0, 3.137, 7.09], [0.0, 21.959, 7.09], [0.0, 18.822, 7.09], [0.0, 15.685, 7.09], [0.0, 12.548, 7.09]]}}], "notes_on_the_results": {"notes": ["in the second cell, the atoms of the sheet's lowest plane lie from 1.58 to 2.27 Å over the contact's top plane, and the barriers are means over places that differ by up to 0.19 eV", "the sheet is chemically bound, by over 1 J/m², so mixed states may lie in its gap, and the barriers only say where the free sheet's edges would lie"]}, "run_times": ["starting structure from the learned potential PET-MAD, 2 runs (66 to 73 atoms): 47 to 53 s each on 16 vCPUs (AMD EPYC, Intel Xeon).", "r²SCAN+rVV10 relaxation in our DFT code, 2 runs (66 to 73 atoms): 360 to 1,734 s each on 16 vCPUs (AMD EPYC).", "r²SCAN+rVV10 single point in our DFT code (66 atoms): 129 s on 16 vCPUs (AMD EPYC).", "r²SCAN+rVV10 single points on the whole and its two parts in our DFT code, 2 runs (66 to 73 atoms): 268 to 300 s each on 16 vCPUs (AMD EPYC).", "r²SCAN+rVV10 single point in our DFT code (73 atoms): 261 s on 60 vCPUs (AMD EPYC)."]}